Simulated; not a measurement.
{"formula": "Sr2ZnS3", "space_group": "Pnma", "property": "point defect", "of": {"defect": "Li on Zn's site"}, "method": {"name": "DD-RSH-CAM supercell at one k-point, with the atoms held where r²SCAN left them after a search in PBEsol, and corrected for its size", "program": "VASP 6.6.1, with our DFT code for the band gap and the permittivities, and pydefect 0.10.1 for the correction", "known_error": "Four deep acceptors' levels were 0.4 to 1.2 eV deeper than measured."}, "notes": ["Charges from +1 to −1 were calculated, in a supercell of 96 atoms whose images lie 11.8 Å apart. There, at one mean-value k-point, away from Γ, VASP relaxed nine defect structures with PBEsol, and then, with r²SCAN, the best at each charge that the defect held. A relaxation stops, often at its first step in the second functional, once it is predicted to gain under 4 meV more in the first or 8 meV in the second, and that gain is counted. One that runs out of steps may have up to 50 meV left. The size correction (after Kumagai and Oba) uses a static permittivity of 11.5 to 12.2 by axis.", "This Li has no valence electron left to give once the defect's charge is −1, so at +1 the further holes are on the host's atoms. Only the nearest neighbours are listed, so longer bonds may be left out.", "The remaining notes are on the crystal's structure and ground state.", "The gap in r²SCAN is typically 20 to 30% too narrow, by our tests."], "caution": "Some of these results are doubtful; see the notes after them.", "values": {"host_band_gap_eV": 4.07, "stable_charges": [1, -1], "transition_levels": [{"charges": "+1/-1", "above_valence_band_eV": 1.0, "below_conduction_band_eV": 3.07}]}, "structure": {"cell": {"a": 8.481, "b": 4.072, "c": 16.438}, "sites": [["Sr", "4c", 0.0804, 0.25, 0.2149], ["Sr", "4c", 0.2424, 0.25, 0.9579], ["Zn", "4c", 0.128, 0.25, 0.6338], ["S", "4c", 0.0061, 0.25, 0.4006], ["S", "4c", 0.1812, 0.25, 0.7737], ["S", "4c", 0.3737, 0.25, 0.5719]], "relaxed_in": "r²SCAN", "starting_structure": "a calculated one from the Materials Project"}, "ground_state": {"method": "r²SCAN", "program": "our DFT code", "energy_above_hull_meV_per_atom": 36, "magnetic_order": "none"}, "notes_on_the_results": {"notes": ["VASP then ran DD-RSH-CAM on three of the defect's structures and on the perfect cell, with the atoms held. Those are the states that were stable in r²SCAN or might become so, and the hybrid hasn't tested any other charge. The valence-band top is the perfect cell's highest level, moved by r²SCAN's step from its k-point to the true top, and the gap of 4.1 eV is DD-RSH-CAM's by our DFT code. DD-RSH-CAM's share of exact exchange falls from 100% at short range to 21% at long range, which is the inverse of the crystal's electronic permittivity, and is half way between at 0.4 Å.", "As the Fermi level rises through the gap, the defect's charge goes from +1 to −1. (+1/−1) lies 1.00 eV above the valence-band top and 3.07 eV below the conduction-band bottom. It takes more than one electron at once (negative U), and there the charge 0 lies 0.39 eV higher.", "Counting from the valence-band top, the study from r²SCAN's energies, in HSE06's gap of 3.4 eV, has (+1/0) unsettled at 0.34 eV; (0/−1) at 0.55 eV. That puts (0/−1) 2.82 eV below HSE06's conduction-band bottom. That study's energy at a charge of 0 isn't plain r²SCAN's, whose self-interaction tends to spread a carrier. The trapped hole's energy is taken from its orbital, as calculated in the same structure without that carrier.", "At a charge of −1, it has 4 S at 2.39 to 2.50 Å, where Zn had 4 S at 2.32 to 2.40 Å. At a charge of +1, it has 4 S at 2.30 to 2.33 Å, where Zn had 4 S at 2.32 to 2.40 Å, and lies 0.8 Å off the site, and 2 S atoms have moved 0.7 to 0.8 Å towards the defect's site, and two S have formed a bond of 2.15 Å.", "With self-interaction taken out, the study in r²SCAN traps a hole 0.55 eV from the valence-band top, at a charge of 0. Methods can differ by half an eV or more on such a carrier, even on one structure."]}, "run_times": {"this_property": ["Our DFT code, r²SCAN DFPT permittivity and Born charges with their ground state (24 atoms, 30 k-points, further k-points of its own for the field's response): 67 s on 16 vCPUs (AMD EPYC).", "Our DFT code, RPA@r²SCAN dielectric matrix at one q-point with its ground state (24 atoms, 2 k-points, 2,368 empty bands, 100 eV screening cutoff): 2.5 min on 16 vCPUs (AMD EPYC).", "Our DFT code, DD-RSH-CAM single point (24 atoms, 24 k-points): 1.7 min on 32 vCPUs (AMD EPYC).", "Our DFT code, r²SCAN single point (24 atoms, 16 k-points): 11 s on 4 vCPUs (AMD EPYC 9R45).", "Our DFT code, HSE06 single point (24 atoms, 24 k-points): 1.8 min on 32 vCPUs (AMD EPYC).", "Our DFT code, r²SCAN single point with band energies (24 atoms, 32 k-points, bands at 4 k-points): 33 s on 4 vCPUs (AMD EPYC).", "Our DFT code, r²SCAN DFPT Γ-point phonons, permittivity and Born charges with their ground state (24 atoms, 30 k-points, further k-points of its own for the field's response): 2.3 min on 16 vCPUs (AMD EPYC).", "pydefect, finite-size charge corrections, 18 runs: 2 to 4 s each on 4 vCPUs, summing to 48 s.", "Its runs, timed or not, include those on the perfect crystal, and the semilocal search for the defect's structures."]}}